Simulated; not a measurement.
{"formula": "Na8BaSr3", "space_group": "P3m1", "property": "electric field gradients and quadrupole couplings", "method": {"name": "r²SCAN", "program": "dft", "known_error": "In our tests on 74 crystals, 83 quadrupole couplings of various elements lay typically 10% from the measured ones, and within 25% four times in five, though small ones can be far off."}, "notes": ["The gradients are for atoms at rest. Vzz is the tensor's principal value of largest size. A coupling is the size of eQVzz/h, for the isotope's tabulated quadrupole moment Q (Stone, IAEA, INDC(NDS)-0833, 2021). A site's number counts its element's sites in the structure's order."], "caution": "Some of these results are doubtful; see the notes after them.", "values": {"sites": {"Na1": {"Vzz_1e21_V_per_m2": 0.22, "asymmetry": 0.0, "Vzz_axis": "along c", "isotope": "23Na", "quadrupole_coupling_size_MHz": 0.556, "highest_NQR_line_MHz": 0.278}, "Na2": {"Vzz_1e21_V_per_m2": 0.09, "asymmetry": 0.0, "Vzz_axis": "along c", "isotope": "23Na", "quadrupole_coupling_size_MHz": 0.22, "highest_NQR_line_MHz": 0.11}, "Na3": {"Vzz_1e21_V_per_m2": -0.15, "asymmetry": 0.62, "Vzz_axis": "at right angles to c", "isotope": "23Na", "quadrupole_coupling_size_MHz": 0.378, "highest_NQR_line_MHz": 0.201}, "Na4": {"Vzz_1e21_V_per_m2": 0.1, "asymmetry": 0.1, "Vzz_axis": "at right angles to c", "isotope": "23Na", "quadrupole_coupling_size_MHz": 0.244, "highest_NQR_line_MHz": 0.122}, "Ba": {"Vzz_1e21_V_per_m2": -0.25, "asymmetry": 0.0, "isotope": "137Ba", "quadrupole_coupling_size_MHz": 1.41, "highest_NQR_line_MHz": 0.704}, "Sr1": {"Vzz_1e21_V_per_m2": 1.04, "asymmetry": 0.0, "isotope": "87Sr", "quadrupole_coupling_size_MHz": 7.66, "highest_NQR_line_MHz": 1.28}, "Sr2": {"Vzz_1e21_V_per_m2": 0.89, "asymmetry": 0.0, "isotope": "87Sr", "quadrupole_coupling_size_MHz": 6.57, "highest_NQR_line_MHz": 1.1}, "Sr3": {"Vzz_1e21_V_per_m2": 0.14, "asymmetry": 0.0, "isotope": "87Sr", "quadrupole_coupling_size_MHz": 1.04, "highest_NQR_line_MHz": 0.173}}}, "structure": {"cell": {"a": 7.234, "c": 11.762}, "sites": [["Na", "1a", 0, 0, 0], ["Na", "1a", 0, 0, 0.4999], ["Na", "3d", 0.1693, 0.8307, 0.2483], ["Na", "3d", 0.8295, 0.1705, 0.7542], ["Ba", "1b", "1/3", "2/3", 0.5647], ["Sr", "1b", "1/3", "2/3", 0.9424], ["Sr", "1c", "2/3", "1/3", 0.0638], ["Sr", "1c", "2/3", "1/3", 0.4336]], "relaxed_in": "r²SCAN", "starting_structure": "a calculated one from the Alexandria database"}, "ground_state": {"method": "r²SCAN", "program": "dft", "energy_above_hull_meV_per_atom": 1, "magnetic_order": "none"}, "notes_on_the_results": {"notes": ["At Ba, Sr1, Sr2 and Sr3, a coarser mesh of k-points may change the gradient by up to a quarter, or by 0.04 × 10²¹ V/m² where it is small."]}, "run_times": {"this_property": ["r²SCAN single point with electric field gradients, 2 runs (12 atoms): 6 s (240 k-points) and 10 s (450 k-points) on 16 vCPUs (AMD EPYC)."]}}